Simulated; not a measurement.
{"formula": "Cs4AuI3", "space_group": "Cmmm", "property": "effective masses", "method": {"name": "r²SCAN+rVV10 without spin–orbit coupling or phonons, as the bare bands' conductivity masses, averaged over each edge's carriers at 300 K", "program": "The DFT code and BoltzTraP2 26.3.1", "known_error": "We have no test on bands as narrow as its holes', whose masses depend strongly on the functional, and whose real carriers often hop as small polarons, while in our tests the electrons' masses of 12 semiconductors were 8% off HSE06's."}, "notes": ["A carrier's mass is the harmonic mean over directions.", "The distance to the next band is the least at one k-point, among the states within 0.1 eV of the edge.", "Spin–orbit coupling on its heavy atoms can change the masses markedly.", "Coordinates of k are in the reciprocal axes of the conventional cell.", "The remaining notes are on the crystal's structure and ground state.", "In our tests on compounds of Rh, Ir, Pd, Pt or Au with oxygen or a halogen, the gap in r²SCAN+rVV10 was typically 30 to 50% narrower than HSE06's, which may itself be too wide."], "caution": "Some of these results are doubtful; see the notes after them.", "structure": {"cell": {"a": 10.69, "b": 15.109, "c": 5.342}, "sites": [["Cs", "4g", 0.2615, 0, 0], ["Cs", "4j", 0, 0.2564, 0.5], ["Au", "2c", 0.5, 0, 0.5], ["I", "2d", 0, 0, 0.5], ["I", "4e", 0.25, 0.25, 0]], "relaxed_in": "r²SCAN+rVV10", "starting_structure": "a calculated one from the Alexandria database"}, "values": {"electron_mass_mₑ": 1.1, "electron_masses_by_direction_mₑ": {"along c": 0.61, "along a": 1.3, "along b": 2.7}, "electron_density_of_states_mass_mₑ": 2.8, "effective_density_of_conduction_states_at_300_K_per_cm3": 1.2e+20, "conduction_bottom_at": "zone-boundary point k = (0, 0, 0.5)", "distance_to_the_next_conduction_band_eV": 0.29, "hole_mass_mₑ": 5.6, "hole_masses_by_direction_mₑ": {"along c": 3.7, "along b": 5.7, "along a": 11}, "hole_density_of_states_mass_mₑ": 6.9, "effective_density_of_valence_states_at_300_K_per_cm3": 4.5e+20, "valence_top_at": "zone-boundary point k = (0.5, 0.5, 0.5)", "distance_to_the_next_valence_band_eV": 0.43}, "ground_state": {"method": "r²SCAN+rVV10", "program": "dft", "energy_above_hull_meV_per_atom": 66, "magnetic_order": "none"}, "notes_on_the_results": {"notes": ["HSE06 puts the conduction bottom at zone-boundary point k = (0.5, 0.5, 0), so the electrons' masses may differ from these."]}, "run_times": {"this_property": ["r²SCAN+rVV10 single point with band energies, 2 runs (8 atoms, 24 k-points): 10 s (bands at 1 k-point) and 19 s (bands at 27 k-points) on 4 vCPUs (Intel Xeon).", "r²SCAN+rVV10 single point with band energies, 5 runs (8 atoms, 24 k-points): from 12 s (bands at 124 k-points) to 32 s (bands at 320 k-points) on 16 vCPUs, summing to 2.0 min.", "BoltzTraP2, band interpolation and Boltzmann transport (8 atoms, 3 bands, 542 irreducible k-points): 14 s on 4 vCPUs (AMD EPYC).", "Together these used 35 vCPU-minutes."]}}